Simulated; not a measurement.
{"formula": "LaCu3Ru4O12", "space_group": "Im-3", "property": "Bader charges", "method": {"name": "r²SCAN, with Bader's analysis of the density", "program": "our DFT code", "known_error": "In our tests on over 100 crystals, our DFT code's and VASP's mean charges of an element differed by 0.01 e in the median, and by about 0.3 e at most, in perchlorates, where our DFT code's match a calculation with all the electrons."}, "notes": ["A Bader charge is not an oxidation state: in a salt it's usually smaller, and in an alloy it also counts how the atoms share the space.", "Our own script averages the atoms' charges, and gives any maximum of the density on a bond between two like atoms of a non-metal or metalloid to those atoms.", "Electrons between the atoms, as in an electride, count as an atom's unless the density has a maximum there.", "The remaining notes are on the crystal's structure and ground state.", "r²SCAN binds monovalent Cu in oxides too weakly against divalent Cu and the metal, by about 0.1 eV for each Cu atom in our test against measurement. So it makes Cu₂O unstable against CuO and Cu, though the real one is stable.", "Without a U, r²SCAN can turn an insulating oxide or halide with moments into a metal.", "r²SCAN can give a metal moments that are too large, or that the real one lacks, and can choose the wrong order."], "caution": "The crystal's structure or ground state is in some doubt; see the notes after the results.", "structure": {"cell": {"a": 7.471}, "sites": [["La", "2a", 0, 0, 0], ["Cu", "6b", 0, 0.5, 0.5], ["Ru", "8c", 0.25, 0.25, 0.25], ["O", "24g", 0, 0.1727, 0.3084]], "relaxed_in": "r²SCAN", "starting_structure": "a calculated one from the Materials Project"}, "values": {"mean_charges_e": {"La": 2.13, "Cu": 1.2, "Ru": 1.74, "O": -1.06}, "mean_basin_volumes_Å3": {"La": 15.8, "Cu": 9.5, "Ru": 10.7, "O": 10.1}}, "ground_state": {"method": "r²SCAN", "program": "our DFT code", "energy_above_hull_meV_per_atom": 9, "magnetic_order": "ferrimagnetic"}, "notes_on_the_results": {"notes": ["The remaining notes are on the crystal's structure and ground state.", "The ground state leaves out spin–orbit coupling, which is strong on Ru, and can change or remove the moments, and with them the order and any gap."]}, "run_times": {"this_property": ["Our DFT code, r²SCAN single point with Bader charges (20 atoms, 8×8×8 k-mesh, spin-polarised): 29 s on 16 vCPUs (AMD EPYC)."]}}